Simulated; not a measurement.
{"formula": "MnSbSe2I", "space_group": "C2/m", "property": "magnetocrystalline anisotropy and orbital moments", "method": {"name": "r²SCAN with spin–orbit coupling, in the projected form, by second variation, without the spins' canting", "program": "dft", "known_error": "On insulators with first-row d³ or high-spin d⁵ ions in our tests, it missed the measured anisotropy by up to 0.35 meV per magnetic atom. On eight of those in the DFT code, second variation missed by up to 0.13 meV, which was half of that crystal's measured value, and gave the wrong sign for one with a tiny anisotropy. r²SCAN has no unique form for spins that can tilt. On 60 random magnets with small cells, in the DFT code but with older PAW data and coarser k-meshes, the spin–orbit part in its multicollinear form, which we trust less, differed from the projected form's by a median of 21%, and had the other sign for 6."}, "notes": ["These values belong to the calculated collinear order, which may well not be the real one, and another order would have others.", "The anisotropy is for 0 K, and includes the dipolar energy. We haven't tested the orbital moments against measurements.", "The remaining notes are on the crystal's structure and ground state.", "Without a U, the gap in r²SCAN+rVV10 of a compound with moments on an open d shell can be several times too narrow.", "With spin–orbit coupling a gap in r²SCAN+rVV10 is usually too narrow, so it needn't be nearer the real one than the gap without.", "r²SCAN+rVV10 can choose the wrong magnetic order, or give one to a crystal that really has none."], "caution": "The crystal's structure or ground state is in some doubt; see the notes after the results.", "values": {"anisotropy_constant_MJ_per_m3": 0.15, "anisotropy_energy_meV_per_magnetic_atom": 0.13, "easy_axis": "[−0.20 −0.08 1]", "hard_axis": "[−0.01 1 0.01]", "direction_is_clear_of_the_known_error": false, "orbital_moments_μB": {"spins along [−0.20 −0.08 1]": {"Mn1": 0.013, "Mn2": 0.029}, "spins along [1 0.07 0.38]": {"Mn1": 0.013, "Mn2": 0.026}}}, "structure": {"cell": {"a": 13.299, "b": 4.03, "c": 10.064, "beta": 91.69}, "sites": [["Mn", "2a", 0, 0, 0], ["Mn", "2c", 0, 0, 0.5], ["Sb", "4i", 0.2938, 0, 0.1849], ["Se", "4i", 0.072, 0, 0.7581], ["Se", "4i", 0.3626, 0, 0.9445], ["I", "4i", 0.3642, 0, 0.5745]], "relaxed_in": "r²SCAN+rVV10", "starting_structure": "a measured one from the Crystallography Open Database"}, "ground_state": {"method": "r²SCAN+rVV10", "program": "dft", "energy_above_hull_meV_per_atom": 0, "magnetic_order": "antiferromagnetic"}, "notes_on_the_results": {"notes": ["In the calculated order, spins are opposed in all of the Mn1–Mn1 pairs at 4.03 Å and in all of the Mn2–Mn2 pairs at 4.03 Å. An element's sites are numbered as they come in the structure. The real crystal's pattern can be another.", "Spin–orbit coupling is added to the collinear state by second variation. In r²SCAN the spin moments within atomic spheres are Mn1 ±4.37, Mn2 ±4.42 μB. Without spin–orbit coupling, and on a rough k-mesh, the gap is about 1.3 eV.", "The easiest direction comes out as [−0.20 −0.08 1]. Spins along [1 0.07 0.38] cost 0.128 meV per magnetic atom more, and along [−0.01 1 0.01], the hardest, 0.175. The barrier between the first two is K = 0.153 MJ/m³, to within about 0.003 from the k-points and their smearing. In our tests on insulators semilocal functionals have missed by as much as this K, so which direction is easiest is in some doubt. The order has less symmetry than the crystal, and this is for the domain whose spins are reversed by the shortest step along [110] and kept by that along [1 −1 0].", "In meV per magnetic atom, the energy along [1 0.07 0.38] less that along [−0.20 −0.08 1] is made of +0.139 from spin–orbit coupling in second variation and −0.010 from the dipolar fields between the atoms (without a sample's shape). Half the change in each element's spin–orbit energy is Mn +0.110, Sb +0.036, Se −0.001, I +0.000. That splits what two elements cause together equally between them, and would add up to the first part if second order were exact.", "Orbital moments are means over a site's atoms, projected on orthogonalised (Löwdin) atomic orbitals, in second variation, and positive where parallel to the atom's spin.", "The dipolar part is summed over the spin density of the run without spin–orbit coupling. It leaves out each atom's field on itself, taking an atom to be all the points that lie nearest to it. With touching spheres as the atoms, it would be −0.011 meV per magnetic atom, in place of −0.010.", "In its projected form, r²SCAN sees the spin density only along the direction that is being tested, so a tilt of the spins away from that direction has no exchange field. Symmetry lets the spins cant when they lie along some of these directions. The projected form leaves out the energy of that canting, which can exceed the whole anisotropy, and reverse its sign. Second variation in the multicollinear form, which includes canting but can also give an ion a false anisotropy, above all one of spin ½, would make the whole energy along [1 0.07 0.38] less that along [−0.20 −0.08 1] +0.145 meV per magnetic atom, in place of +0.128.", "The finest k-mesh has 192 points, with a smearing of 0.05 eV. The directions are compared by their free energies at that smearing. The PAW data and the cutoff, of 528 eV, are the defaults of the DFT code.", "The remaining notes are on the crystal's structure and ground state.", "The ground state's band edges weren't searched for again with spin–orbit coupling, so its gap with that may be too wide."]}, "run_times": {"this_property": ["r²SCAN single point (20 atoms, 24 k-points, spin-polarised): 39 s on 8 vCPUs (Intel Xeon).", "NumPy and SciPy, dipolar sum over the spin density: 18 s on 8 vCPUs (Intel Xeon).", "r²SCAN single point with force-theorem magnetic anisotropy, continued from the converged state, 3 runs (20 atoms, 24 k-points, spin-polarised): from 5.7 min to 16 min (192-point k-mesh for the non-self-consistent bands) on 8 vCPUs (Intel Xeon), summing to 33 min.", "Together these used 4.5 vCPU-hours."]}}